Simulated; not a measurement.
{"formula": "Be3Mn4Si3O12S", "space_group": "P-43n", "property": "relaxed structure and ground state", "method": {"name": "r²SCAN+rVV10", "program": "dft", "in_general": "The crystal is relaxed with density functional theory in a plane-wave PAW code, using r²SCAN+rVV10, with spin. That is r²SCAN, a meta-GGA functional, with the nonlocal rVV10 term for dispersion forces. DFT starts from a learned potential's guess (PET-MAD or PET-OMat) where that lies near the starting structure, and from the starting structure too where the guess goes far. A few collinear magnetic orders are tried wherever a moment survives, and the relaxation keeps the starting symmetry unless such an order lowers it. All this is at 0 K, for perfectly ordered crystals, without zero-point energy, spin–orbit coupling or a Hubbard U."}, "values": {"volume_Å3_per_atom": 12.15, "density_g_per_cm3": 3.3, "formation_energy_eV_per_atom": -2.63, "cohesive_energy_eV_per_atom": 5.99, "band_gap_eV": 3.33, "least_direct_gap_eV": 3.37, "magnetic_order": "antiferromagnetic", "net_spin_moment_μB_per_formula_unit": 0.0, "largest_atomic_spin_moment_μB": 4.02}, "structure": {"cell": {"a": 8.237}, "sites": [["Be", "6c", 0.25, 0.5, 0], ["Mn", "8e", 0.1683, 0.1683, 0.1683], ["Si", "6d", 0.25, 0, 0.5], ["O", "24i", 0.0857, 0.3596, 0.6404], ["S", "2a", 0, 0, 0]], "relaxed_in": "r²SCAN+rVV10", "starting_structure": "a calculated one from the Materials Project", "before_relaxation": {"space_group": "P-43n", "cell": {"a": 8.387}, "sites": [["Be", "6c", 0.25, 0.5, 0], ["Mn", "8e", 0.1713, 0.1713, 0.1713], ["Si", "6d", 0.25, 0, 0.5], ["O", "24i", 0.0818, 0.3583, 0.6416], ["S", "2a", 0, 0, 0]]}}, "notes_on_the_results": {"notes": ["Relaxed Be₃Mn₄Si₃O₁₂S: space group P-43n, 46 atoms in the primitive cell, 12.15 Å³ per atom, 3.30 g/cm³", "Neighbours: Be has 4 O at 1.63 Å [BeO₄ tetrahedron]. Mn has 3 O at 2.05 Å and 1 S at 2.40 Å [MnO₃S tetrahedron, angles 102 to 116°]. Si has 4 O at 1.63 Å [SiO₄ tetrahedron]. O has 1 Be at 1.63 Å, 1 Si at 1.63 Å and 1 Mn at 2.05 Å. S has 4 Mn at 2.40 Å. The shortest Be–Si distance is 2.91 Å, Be–Mn 3.14 Å, Mn–Si 3.14 Å and Mn–Mn 3.92 Å.", "Formation energy: −2.630 eV per atom, from hcp Be (space group P6_3/mmc), antiferromagnetic δ-Mn (space group Im-3m, lower in r²SCAN+rVV10 than its usual form), Si (space group Fd-3m), O₂ molecules and orthorhombic S₈ (space group Fddd).", "Magnetism: antiferromagnetic, with no net moment. Spins are opposed in 2/3 of the Mn–Mn pairs at 3.92 Å and in 2/3 at 4.54 Å. The spins form alternating (100) layers, 1.4 to 2.8 Å apart. The moments within atomic spheres, whose radii are about 0.4 of each atom's shortest bond and so grow with it, are Mn ±4.02, O ±0.04 μB.", "This is the lowest state found from 22 collinear starts. On the structure relaxed from parallel spins, rougher runs with fewer k-points give the states these energies in meV per Mn, by the share of Mn–Mn pairs that are opposed: this order (2/3 at 3.97 Å, 2/3 at 4.53 Å and 2/3 at 6.13 Å), −34; 2/3 at 3.97 Å, 2/3 at 4.53 Å and 1/3 at 6.13 Å, −34; 2/3 at 3.97 Å, half at 4.53 Å and 2/3 at 6.13 Å, −34; 2/3 at 3.97 Å, half at 4.53 Å and 1/3 at 6.13 Å, −34; parallel, 0. With each relaxed and with the full k-points, this state lies 37 meV per Mn below parallel spins. The list leaves out further states, from −34 up.", "Band gap (r²SCAN+rVV10): 3.33 eV, indirect, from M to Γ. The least direct gap is 3.37 eV, at Γ."]}, "run_times": {"this_calculation": ["The learned potential PET-OMat, first guess at the structure, which DFT may not use (46 atoms): 10 s on 4 vCPUs (Intel Xeon).", "r²SCAN+rVV10 single point, 25 runs (spin-polarised): from 10 s to 72 s (both of those: 46 atoms, 3×3×3 k-mesh, light settings) on 16 vCPUs, summing to 12 min.", "r²SCAN+rVV10 single point (46 atoms, 16 k-points, spin-polarised, light settings): 62 s on 4 vCPUs (Intel Xeon).", "r²SCAN+rVV10 relaxation, 3 runs (46 atoms, 3×3×3 k-mesh, spin-polarised, 5 steps): 20 to 57 s each on 16 vCPUs (AMD EPYC), summing to 1.8 min.", "r²SCAN+rVV10 single point with band energies, 2 runs (46 atoms, 5×5×5 k-mesh, spin-polarised): 1.9 min (bands at 71 k-points) and 2.0 min (bands at 26 k-points) on 16 vCPUs.", "Together these used 4.7 vCPU-hours."]}}